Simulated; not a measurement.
{"material": "amorphous Sc₅₀Y₅₀ oxide", "nominal_atomic_percent": {"O": 60.0, "Sc": 20.0, "Y": 20.0}, "how_its_cells_were_made": "The learned potential PET-MAD-S 1.6 cooled 6 melts of about 100 atoms (starting temperature 3700 to 4300 K) at 81 to 280 K/ps, with its pressure corrected to DFT's, to 45% of their starting temperature, and then to 300 K in a few ps. VASP, in r²SCAN+rVV10 without spin, then relaxed each glass's atoms and volume at 0 K. Springs kept the hot anions from pairing. So fast a quench leaves more disorder than a real glass has, and the composition may really crystallise or unmix.", "remarks": ["Some of these results are doubtful; see the notes after them."], "cell": "Number 4 of 5. One cell's values scatter about the glass's.", "atoms_in_the_cell": {"O": 60, "Sc": 20, "Y": 20}, "structure": {"method": "A learned potential's quench, last relaxed in r²SCAN+rVV10 by our DFT code.", "cubic_cell_side_angstrom": 11.053, "positions_angstrom": {"O": [[3.25, 4.52, 10.76], [4.11, 0.98, 3.33], [9.67, 0.44, 3.36], [10.35, 6.53, 9.93], [8.95, 7.77, 5.79], [10.47, 10.19, 5.59], [7.65, 5.55, 5.09], [1.15, 0.02, 2.27], [2.78, 10.55, 8.48], [4.74, 6.47, 5.68], [4.03, 9.73, 10.91], [5.63, 4.85, 7.89], [4.93, 6.73, 0.98], [8.49, 8.71, 2.76], [5.68, 0.2, 8.62], [10.0, 9.89, 0.29], [0.3, 5.93, 7.1], [2.15, 4.57, 5.35], [10.84, 0.63, 7.78], [2.95, 4.9, 7.99], [10.85, 2.91, 1.69], [6.9, 1.96, 2.87], [2.19, 6.07, 3.04], [8.67, 9.36, 8.74], [5.19, 4.26, 2.15], [6.03, 1.22, 0.51], [3.06, 7.41, 9.59], [5.78, 7.78, 8.12], [10.67, 5.38, 4.32], [8.87, 3.75, 9.71], [1.12, 5.36, 0.75], [6.55, 10.4, 3.37], [9.96, 6.64, 1.61], [0.9, 2.02, 4.66], [3.34, 1.19, 0.72], [0.81, 3.65, 9.34], [4.45, 0.1, 5.88], [8.69, 1.21, 0.95], [7.2, 6.24, 2.57], [0.32, 8.09, 3.64], [8.14, 3.92, 1.42], [6.78, 9.22, 0.69], [1.72, 8.65, 0.83], [7.81, 0.38, 6.12], [10.49, 3.13, 7.01], [3.83, 2.1, 9.3], [2.76, 3.35, 2.16], [8.32, 5.99, 7.63], [6.2, 3.91, 10.39], [2.08, 10.39, 4.88], [8.54, 1.12, 9.24], [2.47, 8.14, 6.41], [0.2, 1.16, 10.45], [6.39, 8.48, 5.06], [7.33, 6.54, 10.52], [2.95, 2.32, 6.6], [5.54, 3.1, 4.99], [4.07, 8.8, 3.15], [0.45, 9.03, 8.79], [8.9, 3.08, 4.55]], "Sc": [[10.19, 10.55, 9.44], [1.43, 3.77, 7.08], [7.52, 10.91, 8.08], [3.42, 5.28, 1.6], [2.75, 1.21, 4.8], [7.34, 5.11, 9.07], [10.31, 2.35, 8.91], [0.9, 7.17, 1.87], [6.84, 6.95, 6.31], [7.24, 0.0, 1.67], [4.63, 2.27, 1.95], [4.63, 0.52, 10.36], [7.65, 2.43, 10.78], [2.22, 9.13, 10.0], [10.62, 0.51, 1.2], [8.99, 2.35, 2.65], [3.95, 0.85, 7.67], [0.34, 10.11, 3.82], [4.42, 3.95, 9.32], [6.46, 5.33, 0.93]], "Y": [[8.81, 8.12, 0.46], [1.83, 2.71, 0.15], [6.1, 1.02, 4.7], [4.28, 4.34, 6.05], [9.11, 6.82, 3.65], [9.86, 7.52, 8.01], [1.34, 6.64, 5.11], [3.09, 10.25, 1.88], [1.04, 3.86, 3.41], [6.12, 8.19, 2.7], [9.47, 4.82, 6.09], [10.0, 4.82, 0.39], [1.19, 10.06, 6.99], [6.89, 4.15, 3.66], [8.35, 9.66, 4.78], [1.44, 5.77, 9.63], [10.02, 1.38, 5.65], [5.44, 8.07, 10.35], [3.89, 6.94, 7.64], [4.17, 9.05, 5.21]]}}, "density": {"method": "The volume that VASP's r²SCAN+rVV10 gave after the learned potential's quench.", "known_error": "It was 4% from the measured density (root mean square) in 45 oxide glasses and dense films.", "g_per_cm3": 4.47}, "thermal_conductivity": {"method": "Calculated by the harmonic theory of Allen and Feldman, in r²SCAN+rVV10 without spin, by our plane-wave PAW DFT code. That relaxed the cell's atoms again at its volume, to 0.003 eV/Å, and found its force constants by perturbation theory, at 500 eV and Γ. They were interpolated to 4×4×4 wavevectors, with the long-ranged forces of the Born charges. A mode's diffusivity sums its couplings to the others by the heat flux, and we gave that sum's delta function a Gaussian's standard deviation of 1.1 meV, which is four spacings of the lower half of the modes. The modes have Bose–Einstein statistics, and the structure is frozen at every temperature. Anharmonicity, the long free paths of sound waves, any electrons' heat and a film's interfaces are left out.", "known_error": "It usually reads low, and it failed its check on films. For about 55 bulk oxide glasses at room temperature, it gave a median 0.8 of the measured value, and 0.65 to 1.1 for eight in ten. About a quarter of those were measured as diffusivities, which we multiplied by our own heat capacities. For 19 oxide and nitride films the median was 0.8 too, but that range was 0.5 to 1.6, and it predicted the changes between one laboratory's films no better than assuming none. In–Zn and In–Ga–Zn oxides read 0.45 to 0.75, and no oxide of Hf or Zr could be checked. Other temperatures are nearly unchecked, and the cold values can be much lower still, as Si₃N₄'s was at 100 K.", "at_300_k_w_per_m_k": 1.04, "along_x_y_and_z_at_300_k_w_per_m_k": [1.03, 0.996, 1.09], "by_temperature_w_per_m_k": {"100 K": 0.515, "150 K": 0.73, "200 K": 0.875, "250 K": 0.972, "300 K": 1.04, "400 K": 1.12, "500 K": 1.16, "600 K": 1.18}}, "dielectric_response": {"method": "Perturbation theory in r²SCAN+rVV10 by our DFT code, on a shifted 2×2×2 mesh, with the ions' part from the harmonic modes at Γ. One soft mode can dominate that part in a cell.", "known_error": "These weren't themselves checked against measurements. In 356 oxide cells both constants were a median 2% above those of a method in VASP, whose static constant erred by about 25% against measured oxides. That one was 1.6 to 1.8 times too high for five of nine films with much La or Zr, and only 0.4 to 0.6 of the four highest measured constants, those of Nb₂O₅, SrTa₂O₆, LaLuO₃ and a bismuth borate.", "electronic_dielectric_constant": 4.06, "static_dielectric_constant": 19.7, "mean_born_charges_e": {"O": -2.44, "Sc": 3.6, "Y": 3.74}}, "notes_on_the_results": {"remarks": ["2 of the 6 melts showed Bragg peaks at first, and ended amorphous only when cooled again, faster.", "1 of the 6 melts ended with crystallites or stacked layers, and is left out."]}, "run_times": ["r²SCAN+rVV10 relaxation, perturbation theory with a field and Allen–Feldman sums in our DFT code (100 atoms): 541 s on 16 vCPUs (AMD EPYC)."]}